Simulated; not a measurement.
{"property": "segregation of a dopant, solute or vacancy to a planar fault", "host": "Zr", "host_structure": "hcp", "fault": "I2 stacking fault on (0 0 0 1)", "guest": "La on a site of Zr", "series": ["Guests on sites of Zr at the I2 stacking fault on (0 0 0 1) in hcp Zr"], "definition": "A segregation energy is that of the cell with the guest at a site, less that with it at the reference, 11.6 Å from the fault's middle. A negative one means that the fault binds the guest.", "method": "r²SCAN, with plane waves and PAW, in a fixed periodic cell of 120 sites, in which the faults lie 26 Å apart and the guest 11.2 Å from its images. The learned potential PET-MAD, which knows no charge, relaxed 12 starts, with the guest or its neighbours pushed off each site. r²SCAN relaxed every atom, from each ideal site, keeping each start's symmetry. The plane waves faded out smoothly about a cutoff of 300 eV, with Gaussian smearing of 0.2 eV, and energies are taken to zero width. It was relaxed on 3×3×1 k-points, and its energy is on 6×6×2. The DFT code's search for lower electronic states ran on each final structure, on the coarser mesh, and included magnetic ones. PBEsol and RPBE repeated the main sites as single points on r²SCAN's structures, at 300 and 300 eV. The structures were scaled by 0.986 for PBEsol and 1.007 for RPBE, which brings the pure host to that functional's own volume. There is no spin–orbit coupling, and no vibration or temperature. Neighbours are listed out to 3.89 Å, or to 1.22 times the nearest one's distance if that is more.", "known_errors": "No segregation energy has been checked directly. The changes that they imply in an intrinsic fault's energy missed their check against four measured alloys of Cu and Ag, with 5 to 10% of solute: all fell, as measured, but the median error was 75% (8 mJ/m²), and the three of Cu fell too far. Wider or longer cells, or denser k-meshes, moved the energies of ten substitutional solutes in nonmagnetic elemental metals by 0.005 eV (5%) on average, and at most by 0.02. Larger cells weren't tried in compounds. A search with three times the starts and no symmetry changed one of 13 cases drawn at random, none of them an interstitial, by over 0.01 eV. That was Ni in TiN, by 0.06, which can leave its site in several directions. A metal's expansion is an estimate, corrected by the finer mesh's stress and a guessed stiffness, and can differ by 0.05 Å from its relaxed structure's.", "segregation_energy_on_the_site_nearest_the_fault's_middle_eV": {"r2SCAN": -0.272, "PBEsol": -0.208, "RPBE": -0.205}, "agreement": "The methods agree on the sign. They span 0.067, or 29% of their mean size.", "sites": [{"height_ang": -1.29, "segregation_energy_eV": {"r2SCAN": -0.272, "PBEsol": -0.208, "RPBE": -0.205}, "r2SCAN": {"without_the_guest": {"stacking": "cubic", "neighbours_ang": "6 Zr at 3.195, 6 Zr at 3.245"}, "neighbours_ang": "3 Zr at 3.263, 8 Zr at 3.308, 1 Zr at 3.321", "move_off_the_site_ang": 0.06, "segregation_on_the_coarser_mesh_eV": -0.294}}, {"height_ang": -3.88, "segregation_energy_eV": {"r2SCAN": -0.034, "PBEsol": -0.022, "RPBE": -0.016}, "r2SCAN": {"without_the_guest": {"stacking": "hexagonal", "neighbours_ang": "6 Zr at 3.195, 6 Zr at 3.245"}, "neighbours_ang": "3 Zr at 3.275, 5 Zr at 3.302, 4 Zr at 3.307", "move_off_the_site_ang": 0.03, "segregation_on_the_coarser_mesh_eV": -0.049}}, {"height_ang": -9.04, "segregation_energy_eV": {"r2SCAN": -0.006}, "r2SCAN": {"without_the_guest": {"stacking": "hexagonal", "neighbours_ang": "6 Zr at 3.185, 6 Zr at 3.245"}, "neighbours_ang": "3 Zr at 3.276, 3 Zr at 3.285, 6 Zr at 3.308", "move_off_the_site_ang": 0.01, "segregation_on_the_coarser_mesh_eV": -0.009}}, {"height_ang": -11.62, "role": "the reference", "stands_at_eV": 0.0, "r2SCAN": {"without_the_guest": {"stacking": "hexagonal", "neighbours_ang": "6 Zr at 3.187, 6 Zr at 3.245"}, "neighbours_ang": "5 Zr at 3.282, 1 Zr at 3.286, 4 Zr at 3.306, 2 Zr at 3.310", "move_off_the_site_ang": 0.0}}], "change_in_the_fault's_energy_for_each_percent_of_those_sites_mJ_per_m2": {"about": "It's an estimate for dilute guests spread at random, with no segregation. One part sums the energies on the 4 atomic planes of Zr nearest the fault, and is uncertain by about 0.4, from the reference alone. The other is from the clean fault's energies in the DFT code under biaxial strains of ±2%, as each per cent changes the lattice by +0.127%, taken as alike along all axes.", "r2SCAN": -9.7, "its_parts": {"from_the_sites": -10.8, "from_the_lattice": 1.0}}, "relaxation_volume_at_the_reference_from_the_cell's_pressure_r2SCAN_ang3": 9.0, "clean_fault_r2SCAN": {"energy_mJ_per_m2": 286, "expansion_along_the_normal_ang": 0.04, "volume_for_each_site_ang3": 23.54}, "perfect_crystal_r2SCAN": {"space_group": "P6_3/mmc (194)", "unstrained_cell_to_which_the_indices_refer": {"a_ang": 3.245, "b_ang": 3.245, "c_ang": 5.155, "alpha": 90.0, "beta": 90.0, "gamma": 120.0}, "bulk_modulus_at_fixed_shape_and_sites_GPa": 95}, "structures_r2SCAN": {"about": "The atoms are those nearest the guest, in Å from it, with z along the fault's normal.", "cell_ang": [[9.734, -5.62, 0.0], [0.0, 11.24, 0.0], [-1.622, -0.937, 25.819]], "at_a_height_of_-1.29_ang": ["La 0.000 0.000 0.000", "Zr -1.714 -0.989 -2.591", "Zr 1.719 -0.990 -2.592", "Zr 0.002 1.983 -2.592", "Zr 1.657 2.862 0.072", "Zr 3.307 0.004 0.072", "Zr -1.649 -2.865 0.072", "Zr 1.651 -2.865 0.070", "Zr -3.306 0.004 0.072", "Zr -1.656 2.862 0.070", "Zr 0.011 -1.899 2.710", "Zr -1.639 0.959 2.710", "Zr 1.662 0.959 2.711", "Zr 0.001 -3.698 -2.533", "Zr -3.202 1.850 -2.533", "Zr 3.204 1.850 -2.533", "Zr -3.227 -1.863 2.638", "Zr 3.249 -1.862 2.635", "Zr 0.012 3.745 2.635", "Zr 0.006 0.003 -5.090", "Zr -1.611 -0.930 5.242", "Zr 1.636 -0.932 5.242", "Zr 0.011 1.883 5.242", "Zr 3.225 -3.772 -2.544", "Zr 4.880 -0.905 -2.544", "Zr -1.654 4.679 -2.544", "Zr 1.657 4.678 -2.544", "Zr 0.001 -5.614 0.024", "Zr -4.861 2.808 0.024", "Zr 4.863 2.808 0.025"], "at_the_reference": ["La 0.000 0.000 0.000", "Zr -1.693 -0.978 -2.633", "Zr 1.690 -0.978 -2.636", "Zr -0.002 1.953 -2.636", "Zr 1.687 -0.979 2.642", "Zr -0.004 1.950 2.642", "Zr -1.695 -0.979 2.640", "Zr 1.632 2.874 0.002", "Zr 3.305 -0.024 0.002", "Zr 1.669 -2.854 0.002", "Zr -1.637 2.872 0.002", "Zr -1.675 -2.855 0.002", "Zr -3.310 -0.023 0.002", "Zr 3.220 1.859 -2.586", "Zr 3.219 1.859 2.593", "Zr -0.002 -3.722 -2.587", "Zr -3.225 1.859 -2.587", "Zr -0.004 -3.725 2.594", "Zr -3.228 1.859 2.594", "Zr -0.005 -0.003 5.139", "Zr -0.001 -0.001 -5.139", "Zr 4.879 -0.936 -2.589", "Zr 1.629 4.693 -2.589", "Zr 3.248 -3.762 -2.588", "Zr -1.634 4.694 -2.588", "Zr 3.247 -3.763 2.593", "Zr -1.635 4.693 2.593", "Zr 4.856 2.804 0.001", "Zr -4.886 -0.938 2.594", "Zr -3.255 -3.763 2.594"]}, "run_times": ["r²SCAN relaxation of the perfect crystal, in the DFT code (2 atoms): 15 s on 8 vCPUs (AMD EPYC).", "r²SCAN relaxation of a fault, with single points of it and of the perfect crystal, in the DFT code (10 atoms): 122 s on 16 vCPUs (AMD EPYC).", "a search of a guest's sites and forms on the learned potential PET-MAD (120 atoms): 30 s on 16 vCPUs (AMD EPYC).", "r²SCAN runs of the wide cell without a guest, in the DFT code, 2 runs (120 atoms): 317 to 440 s each on 16 vCPUs (AMD EPYC 9755, Intel Xeon).", "r²SCAN relaxation and single point of a guest at one site, in the DFT code, 4 runs (120 atoms): 1,059 to 6,069 s each on 16 vCPUs (AMD EPYC, Intel Xeon).", "PBEsol search for the perfect crystal's volume, in the DFT code (2 atoms): 27 s on 8 vCPUs (Intel Xeon).", "PBEsol single points on r²SCAN's structures, in the DFT code, 3 runs (120 atoms): 378 to 795 s each on 16 vCPUs (AMD EPYC, Intel Xeon).", "RPBE search for the perfect crystal's volume, in the DFT code (2 atoms): 25 s on 8 vCPUs (Intel Xeon).", "RPBE single points on r²SCAN's structures, in the DFT code, 3 runs (120 atoms): 432 to 1,121 s each on 16 vCPUs (Intel Xeon)."]}